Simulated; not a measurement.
{"formula": "Sc2CoZn3", "space_group": "R-3m", "property": "plasma frequency and Fermi velocity", "method": {"name": "r²SCAN", "program": "The DFT code and BoltzTraP2 26.3.1", "known_error": "In our tests on 28 metals, its plasma frequencies missed the measured ones by 13% in the median and were mostly too high, most of all in the magnets Fe and FeSn, at 1.7 and 2.6 times the measured."}, "notes": ["BoltzTraP2 interpolated the bands from 580 irreducible k-points. The sums over the Fermi surface are at 300 K, without spin–orbit coupling. The plasma frequency is Drude's, unscreened. All electrons are taken to have one mean free path λ, which isn't calculated. Correlations that make electrons heavier are left out.", "These are the figures of the magnetic order that is given, and can change much with that order.", "The remaining notes are on the crystal's structure and ground state.", "r²SCAN puts the magnetic metals Cr, Fe and Co too low in energy beside many of their compounds, so one that has been made can seem unstable, most of all where that element is among its competing phases.", "r²SCAN can give a metal moments that are too large, or that the real one lacks, and can choose the wrong order."], "structure": {"cell": {"a": 5.069, "c": 12.741}, "sites": [["Sc", "6c", 0, 0, 0.3736], ["Co", "3a", 0, 0, 0], ["Zn", "9d", 0.5, 0, 0.5]], "relaxed_in": "r²SCAN", "starting_structure": "a calculated one from the Alexandria database"}, "values": {"plasma_frequency_eV": 4.37, "rms_fermi_velocity_1e5_m_per_s": 4.64, "resistivity_times_mean_free_path_1e-16_ohm_m2": 12.7, "lowest_plasma_frequency_eV": 3.69, "highest_plasma_frequency_eV": 4.67, "resistivity_times_mean_free_path_along_best_axis_1e-16_ohm_m2": 11.1, "resistivity_times_mean_free_path_along_worst_axis_1e-16_ohm_m2": 18.1, "spin_polarisation_of_current_percent": 22}, "ground_state": {"method": "r²SCAN", "program": "dft", "energy_above_hull_meV_per_atom": 37, "magnetic_order": "ferromagnetic"}, "notes_on_the_results": {"notes": ["The plasma frequency is 4.67 eV in the ab plane and 3.69 along c, with a root mean square of 4.37.", "The resistivity times λ is 11.1 × 10⁻¹⁶ Ω m² in the ab plane and 18.1 along c, with a harmonic mean of 12.7.", "The mean plasma frequency is 3.40 eV for the majority spin and 2.74 eV for the minority spin, which add in squares. In these sums the two spins have 0.29 and 0.24 states per eV and atom, with root-mean-square velocities of 4.92 and 4.30 × 10⁵ m/s. With one relaxation time, the current's spin polarisation is 22%, in favour of the majority spin."]}, "run_times": {"this_property": ["r²SCAN single point with band energies, 5 runs (6 atoms, 1,024 k-points, spin-polarised): from 10 s (bands at 85 k-points) to 17 s (bands at 320 k-points) on 16 vCPUs (AMD EPYC), summing to 73 s.", "BoltzTraP2, band interpolation and Boltzmann transport, 3 runs (6 atoms, 11 bands): from 10 s (85 irreducible k-points) to 13 s (580 irreducible k-points) on 4 vCPUs (AMD EPYC), summing to 35 s.", "Together these used 22 vCPU-minutes."]}}